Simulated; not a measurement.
{"material": "amorphous SiO₂/largely crystalline HfO₂ with an oxide layer of 75% Lu and 25% Sn", "family": "dipole layers between amorphous silica and largely crystalline hafnia", "design": {"dopant": "Sn", "codopant": "Lu", "share": 75}, "added_cations_1e14_per_cm2": {"Lu": 5.44, "Sn": 1.81}, "method": "Learned potentials made this structure. NEP89 quenched the two films, and PET-MAD relaxed them, and then, with every mass set to 25 u, melted the middle of the stack at 5000 K, held it at 3200 K for 4.5 ps, cooled it to 1400 K in 9 ps and then to 100 K, and relaxed it. r²SCAN at 500 eV (PAW, Γ point, dipole correction) then relaxed it for up to 12 steps, towards 0.12 eV/Å. Atoms tagged 0 stayed where the potentials put them, and those tagged 2 moved as one body. The undoped stacks' and crystalline oxides' values were calculated beforehand in the DFT code, with the same PAW files. A threshold shift is the vacuum step of a blank, which is the same stack with a layer of HfO₂, less this stack's.", "check_against_measurements": "This method missed its check: for six elements, differences between mean shifts were 0.32 V off, where 0.25 was allowed and predicting no change gives 0.44. That supports a large change's direction, and not its size. The other quantities are unchecked. No measured shift was compared for Lu. No measured shift was compared for Sn.", "limits": "There is no silicon channel, gate metal or fixed charge, and the layer was put at the interface by hand. The potentials have no explicit long-range electrostatics. PET-MAD's energies favour large dipoles more than r²SCAN's do, so it probably exaggerates differences between layers. The slab's free faces can set its gap. The melt's height is fixed by an assumed volume for each oxide, which the added thickness mostly repeats.", "note": "This is one small glass. Its step scatters from glass to glass by 0.6 to 1.2 V, depending on the layer, so only the mean of many is a prediction. A state's shares are as the DFT code divides it among the atoms, and another division would give other shares.", "zero_of_the_shifts": "The blank only adds HfO₂ to HfO₂, which should shift nothing, yet its vacuum step lies 0.26 ± 0.05 V from that of the stack with no layer, for an unknown cause. So the zero of these shifts is unsure by about that much, and those from the blank were mostly more negative than the measured ones.", "threshold_shift_of_all_cells_V": {"mean": -0.332, "standard_error": 0.072, "cells": 120, "mean_from_the_stack_with_no_layer": -0.061}, "r2SCAN": {"vacuum_step_hafnia_less_silica_eV": -0.028, "slab_gap_eV": 1.57, "highest_filled_state_shares": {"O": 0.91, "Si": 0.0, "Hf": 0.03, "Lu": 0.04, "Sn": 0.02}, "lowest_empty_state_shares": {"O": 0.96, "Si": 0.01, "Hf": 0.03, "Lu": 0.01, "Sn": 0.0}, "threshold_shift_V": -1.565, "largest_force_left_eV_per_angstrom": 1.658, "dopants": {"Lu": {"effective_coordination_number": 5.33, "oxygen_bond_angstrom": 2.221, "share_of_its_oxygens_on_Si": 0.4, "share_of_its_oxygens_on_Hf": 0.64}, "Sn": {"effective_coordination_number": 3.58, "oxygen_bond_angstrom": 2.093, "share_of_its_oxygens_on_Si": 0.5, "share_of_its_oxygens_on_Hf": 0.25}}, "Si_O_Si_bridges": 43, "oxygens_on_one_Si": 11, "O_O_bonds": 0}, "structure_from_the_learned_potentials": {"cell_angstrom": [10.5, 10.5, 29.0], "elements": "O O O Si O O Si O O Si Si Si O O Si Si O Si O Si O Si Si Si O O Si O Si O O O Si Si O O Si O O Si O O Si O O O O O O O O O O Si O Si Si O O Si O O O O O O O O Si O O O O O O O Hf Hf Hf Hf Hf Hf O Hf O Hf O O O O Hf O Hf O O O Hf O O Hf O O O O O O Hf Hf O O O O Hf Hf O O O O O O O O O O Hf O O O O O Hf Hf Hf Hf O Hf O Hf O O O O O Hf O Lu O O Lu Lu Lu O O Lu O O O O Sn O Lu O Sn O O", "tags": "100100001000001110111101111100100010100001000010111100110001100001110101211222212111111212221122221122111111212121212111212221212211222212121221111111111111111111111", "positions_angstrom": [[2.652, 2.104, 12.019], [1.394, 6.51, 7.429], [8.62, 4.161, 5.171], [0.724, 7.121, 11.119], [8.257, 10.079, 8.711], [5.277, 7.773, 5.643], [3.845, 8.242, 6.211], [9.301, 0.424, 6.61], [5.149, 8.415, 10.123], [4.896, 7.31, 8.922], [1.675, 0.043, 8.797], [8.517, 4.153, 8.299], [9.757, 8.275, 7.343], [2.667, 0.768, 7.76], [7.652, 0.8, 9.75], [6.08, 2.898, 13.49], [4.506, 3.455, 13.459], [6.628, 7.547, 6.497], [4.436, 5.998, 9.708], [3.323, 1.197, 10.91], [6.635, 2.066, 9.346], [5.78, 10.26, 14.05], [4.367, 3.67, 6.214], [5.525, 9.561, 11.197], [1.356, 10.378, 13.625], [9.654, 3.461, 12.224], [8.353, 3.235, 11.252], [0.468, 8.523, 11.93], [2.022, 5.938, 6.046], [6.277, 7.185, 8.064], [6.826, 10.333, 10.714], [3.202, 4.806, 6.08], [3.911, 0.792, 6.749], [8.727, 9.536, 7.261], [1.606, 2.979, 13.823], [3.847, 7.892, 7.815], [0.766, 8.873, 13.513], [3.892, 2.138, 5.791], [4.679, 3.568, 7.803], [0.535, 7.675, 8.149], [0.061, 2.708, 6.34], [8.661, 1.66, 10.73], [7.195, 4.681, 5.842], [7.486, 8.92, 6.429], [1.434, 8.998, 8.393], [0.747, 5.16, 5.329], [9.884, 8.737, 14.447], [3.81, 9.864, 5.968], [0.066, 7.192, 9.612], [5.961, 1.262, 13.5], [5.86, 9.14, 12.75], [4.04, 2.166, 9.856], [7.202, 4.192, 7.38], [10.064, 4.243, 5.991], [3.23, 4.374, 11.337], [3.597, 5.931, 11.152], [5.148, 2.332, 8.732], [7.341, 6.294, 5.78], [0.371, 0.977, 8.596], [2.929, 3.651, 12.835], [2.085, 0.309, 10.318], [2.702, 7.331, 5.457], [9.688, 4.899, 7.442], [8.979, 2.593, 8.416], [5.714, 4.137, 5.364], [0.062, 5.939, 11.922], [2.33, 6.921, 10.903], [8.308, 4.327, 9.939], [9.943, 1.676, 7.464], [4.472, 6.48, 12.41], [5.21, 1.019, 7.745], [4.319, 0.08, 11.436], [9.928, 0.789, 23.829], [9.94, 4.47, 20.16], [4.453, 9.962, 14.909], [1.178, 3.182, 21.813], [2.931, 4.6, 22.294], [1.178, 1.937, 23.4], [8.184, 7.182, 23.404], [0.072, 4.799, 13.569], [6.43, 4.601, 22.293], [7.705, 2.075, 19.733], [0.372, 0.495, 16.035], [8.43, 5.257, 19.126], [3.026, 1.479, 16.62], [4.783, 8.575, 19.497], [10.254, 3.655, 15.433], [8.19, 8.431, 21.821], [9.177, 5.861, 14.376], [1.18, 5.71, 22.013], [9.931, 9.846, 22.306], [1.182, 8.431, 21.82], [10.078, 0.385, 17.916], [4.259, 6.598, 18.944], [9.934, 8.478, 23.783], [2.93, 8.48, 23.776], [8.18, 1.935, 23.398], [2.928, 3.232, 23.769], [8.62, 1.502, 16.498], [8.42, 3.497, 16.162], [9.929, 3.231, 23.774], [4.679, 0.461, 22.01], [8.915, 7.129, 19.248], [9.957, 9.622, 20.035], [6.42, 8.057, 18.173], [4.493, 3.52, 18.042], [4.67, 4.735, 19.499], [2.312, 6.211, 17.453], [4.681, 5.714, 22.005], [7.961, 3.326, 18.262], [6.427, 3.231, 23.764], [2.865, 4.505, 20.261], [2.928, 9.848, 22.303], [8.015, 8.876, 19.139], [2.934, 6.037, 23.822], [6.626, 4.812, 20.114], [8.182, 0.458, 22.014], [10.298, 1.961, 19.088], [8.142, 0.415, 18.847], [2.607, 1.826, 19.535], [2.929, 0.791, 23.825], [8.495, 5.413, 17.101], [1.177, 0.459, 22.016], [4.677, 3.188, 21.81], [6.429, 9.849, 22.302], [0.835, 6.646, 16.321], [6.431, 6.038, 23.821], [4.518, 9.968, 18.036], [8.185, 3.182, 21.812], [8.182, 5.711, 22.01], [1.217, 8.676, 19.678], [4.109, 1.531, 18.391], [4.678, 1.937, 23.394], [4.683, 7.184, 23.4], [9.93, 6.036, 23.826], [9.931, 4.597, 22.298], [3.367, 7.824, 16.514], [1.181, 7.183, 23.405], [3.116, 5.02, 15.98], [6.432, 8.48, 23.774], [3.015, 9.39, 20.212], [4.681, 8.436, 21.818], [6.427, 0.791, 23.823], [1.214, 3.277, 19.63], [8.968, 9.148, 17.137], [9.419, 7.108, 16.068], [5.577, 7.036, 14.869], [2.225, 5.135, 13.422], [0.412, 1.516, 12.73], [1.93, 3.252, 16.046], [5.403, 8.548, 16.367], [6.93, 3.422, 14.769], [1.309, 9.728, 17.983], [3.427, 6.576, 14.521], [1.399, 6.89, 19.103], [1.471, 4.231, 17.911], [9.146, 0.986, 13.561], [6.996, 9.773, 15.044], [8.99, 10.466, 15.194], [6.398, 9.479, 20.267], [2.346, 9.983, 15.957], [1.938, 8.018, 14.18], [6.517, 6.788, 13.1], [6.948, 3.326, 12.11], [5.838, 1.804, 19.58]]}, "structure_after_r2SCAN": {"cell_angstrom": [10.5, 10.5, 29.0], "elements": "O O O Si O O Si O O Si Si Si O O Si Si O Si O Si O Si Si Si O O Si O Si O O O Si Si O O Si O O Si O O Si O O O O O O O O O O Si O Si Si O O Si O O O O O O O O Si O O O O O O O Hf Hf Hf Hf Hf Hf O Hf O Hf O O O O Hf O Hf O O O Hf O O Hf O O O O O O Hf Hf O O O O Hf Hf O O O O O O O O O O Hf O O O O O Hf Hf Hf Hf O Hf O Hf O O O O O Hf O Lu O O Lu Lu Lu O O Lu O O O O Sn O Lu O Sn O O", "tags": "100100001000001110111101111100100010100001000010111100110001100001110101211222212111111212221122221122111111212121212111212221212211222212121221111111111111111111111", "positions_angstrom": [[2.578, 2.056, 11.937], [1.394, 6.51, 7.429], [8.62, 4.161, 5.171], [0.777, 7.109, 11.073], [8.257, 10.079, 8.711], [5.277, 7.773, 5.643], [3.845, 8.242, 6.211], [9.301, 0.424, 6.61], [5.158, 8.414, 10.082], [4.896, 7.31, 8.922], [1.675, 0.043, 8.797], [8.517, 4.153, 8.299], [9.757, 8.275, 7.343], [2.667, 0.768, 7.76], [7.676, 0.821, 9.738], [5.953, 2.75, 13.337], [4.426, 3.316, 13.244], [6.628, 7.547, 6.497], [4.425, 5.966, 9.67], [3.317, 1.165, 10.881], [6.646, 2.068, 9.331], [5.627, 10.098, 13.905], [4.367, 3.67, 6.214], [5.551, 9.562, 11.129], [1.163, 10.496, 13.419], [9.464, 3.604, 12.278], [8.271, 3.28, 11.232], [0.362, 8.495, 11.836], [2.022, 5.938, 6.046], [6.277, 7.185, 8.064], [6.857, 10.355, 10.709], [3.202, 4.806, 6.08], [3.911, 0.792, 6.749], [8.727, 9.536, 7.261], [1.378, 3.005, 13.574], [3.847, 7.892, 7.815], [0.683, 8.964, 13.371], [3.892, 2.138, 5.791], [4.679, 3.568, 7.803], [0.535, 7.675, 8.149], [0.061, 2.708, 6.34], [8.696, 1.708, 10.719], [7.195, 4.681, 5.842], [7.486, 8.92, 6.429], [1.434, 8.998, 8.393], [0.747, 5.16, 5.329], [9.91, 8.737, 14.417], [3.81, 9.864, 5.968], [0.071, 7.12, 9.594], [5.83, 1.121, 13.437], [5.873, 9.025, 12.631], [4.038, 2.181, 9.865], [7.202, 4.192, 7.38], [10.064, 4.243, 5.991], [2.927, 4.478, 11.376], [3.554, 5.948, 11.079], [5.148, 2.332, 8.732], [7.341, 6.294, 5.78], [0.371, 0.977, 8.596], [2.856, 3.528, 12.766], [2.089, 0.256, 10.308], [2.702, 7.331, 5.457], [9.688, 4.899, 7.442], [8.979, 2.593, 8.416], [5.714, 4.137, 5.364], [0.378, 5.88, 12.007], [2.386, 7.051, 10.825], [8.267, 4.354, 9.92], [9.943, 1.676, 7.464], [4.47, 6.44, 12.314], [5.21, 1.019, 7.745], [4.328, 0.057, 11.384], [9.587, 0.619, 23.424], [9.64, 4.378, 19.744], [4.31, 9.646, 14.698], [0.838, 3.012, 21.409], [2.591, 4.429, 21.89], [0.838, 1.766, 22.996], [7.844, 7.011, 23.0], [-0.004, 4.92, 13.713], [6.09, 4.43, 21.889], [7.474, 2.003, 19.364], [0.395, 0.652, 16.076], [8.131, 5.264, 18.822], [3.084, 1.233, 16.105], [4.412, 8.26, 19.207], [9.966, 3.489, 15.184], [7.849, 8.26, 21.417], [8.996, 6.0, 14.234], [0.84, 5.54, 21.609], [9.591, 9.675, 21.902], [0.842, 8.261, 21.416], [9.819, 0.238, 17.746], [3.976, 6.256, 18.667], [9.594, 8.307, 23.379], [2.589, 8.309, 23.372], [7.839, 1.764, 22.994], [2.588, 3.062, 23.365], [8.432, 1.383, 16.294], [8.184, 3.387, 15.963], [9.588, 3.06, 23.37], [4.339, 0.291, 21.606], [8.869, 7.111, 18.929], [9.681, 9.526, 19.673], [6.231, 7.736, 18.065], [3.952, 3.59, 17.378], [4.404, 4.333, 19.149], [2.204, 5.747, 17.1], [4.341, 5.544, 21.601], [7.709, 3.299, 17.966], [6.087, 3.06, 23.36], [2.53, 4.25, 19.827], [2.588, 9.677, 21.899], [7.714, 8.759, 19.037], [2.594, 5.866, 23.418], [6.324, 4.729, 19.743], [7.842, 0.287, 21.61], [9.77, 1.807, 19.005], [7.727, 0.264, 18.577], [2.194, 1.583, 18.83], [2.589, 0.621, 23.421], [8.349, 5.352, 16.841], [0.837, 0.289, 21.612], [4.337, 3.017, 21.406], [6.089, 9.678, 21.898], [0.851, 6.104, 15.653], [6.091, 5.867, 23.417], [4.213, 9.757, 17.708], [7.845, 3.012, 21.408], [7.842, 5.54, 21.606], [0.788, 8.263, 19.278], [3.88, 1.33, 17.924], [4.338, 1.767, 22.99], [4.342, 7.013, 22.996], [9.59, 5.865, 23.422], [9.591, 4.427, 21.894], [3.328, 7.483, 16.348], [0.841, 7.012, 23.001], [3.027, 4.604, 15.341], [6.092, 8.309, 23.37], [2.592, 9.018, 19.781], [4.34, 8.266, 21.414], [6.087, 0.62, 23.419], [0.871, 3.078, 19.252], [8.723, 9.092, 16.847], [9.478, 7.04, 15.999], [5.653, 6.881, 14.728], [2.409, 5.011, 13.71], [0.142, 1.561, 12.46], [1.447, 2.607, 15.746], [5.397, 8.357, 16.231], [6.739, 3.359, 14.607], [0.93, 9.321, 17.617], [3.474, 6.768, 14.299], [1.064, 6.541, 18.44], [1.197, 3.9, 17.455], [8.969, 0.834, 13.38], [6.81, 9.668, 14.958], [8.721, 10.345, 15.009], [5.964, 9.377, 19.899], [2.284, 9.756, 15.831], [1.923, 8.186, 14.029], [6.604, 6.668, 12.948], [6.803, 3.21, 11.975], [5.449, 2.104, 19.015]]}, "run_times": ["melt and quench of 2 cells with the learned potential PET-MAD, 64 runs (165 atoms): 3,863 to 7,156 s each on 4 vCPUs (AMD EPYC).", "r²SCAN relaxation, 128 runs (165 atoms): 141 to 1,082 s each on 16 vCPUs (AMD EPYC, Intel Xeon).", "HSE06 single point, 4 runs (165 atoms): 471 to 678 s each on 16 vCPUs (AMD EPYC)."]}